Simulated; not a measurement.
{"formula": "CdSn0.5Si0.5P2", "space_group": "I-42d", "property": "random alloy", "of": {"alloy": "CdSn1-xSixP2", "x": 0.5}, "method": {"name": "r²SCAN+rVV10 on a special quasirandom cell of 120 atoms, at 0 K and without the entropy of mixing; the gap is HSE06's without spin–orbit coupling, self-consistent on one k-point, plus what a dense mesh adds in the end members, and with degenerate band edges averaged", "program": "The DFT code, and icet 4.0 for the arrangement", "known_error": "In our tests on 14 alloys of tetrahedral semiconductors, the gap (with spin–orbit coupling, where that was calculated) was on average 0.2 eV narrower than the measured one (mostly at low temperature); outside the nitrides the bowing was on average 0.1 eV off, and usually too small; and six alloys' interaction parameters lay on average 0.03 eV from those fitted to phase diagrams, usually above."}, "notes": ["The distances are means over each shared site's 4 nearest atoms.", "The formation energy is relative to hcp Cd, diamond Si, grey Sn and black P (measured enthalpies usually start from red P or else from white P, which lies higher)."], "structure": {"cell": {"a": 5.792, "c": 10.992}, "sites": [["Cd", "4a", 0, 0, 0], [{"Sn": 0.5, "Si": 0.5}, "4b", 0, 0, 0.5], ["P", "8d", 0.276, 0.25, 0.125]], "relaxed_in": "r²SCAN+rVV10", "starting_structure": "one between the relaxed CdSnP2 and CdSiP2, both begun in the structure of CdSnP2, which is a calculated one from the Materials Project"}, "values": {"band_gap_eV": 1.89, "band_gap_with_spin_orbit_eV": 1.89, "gap_type": "direct", "valence_top_at": "Γ", "conduction_bottom_at": "Γ", "bowing_at_this_x_eV": 0.7, "end_members_gaps_in_this_structure_eV": {"CdSnP2": 1.2, "CdSiP2": 1.98}, "mixing_energy_meV_per_atom": 13.0, "interaction_parameter_eV_per_shared_site": 0.208, "formation_energy_eV_per_atom": -0.208, "density_g_per_cm3": 4.46, "volume_Å3_per_atom": 23.05, "volume_above_vegards_law_percent": -0.1, "mean_nearest_neighbour_distances_Å": {"Sn–P": 2.5, "Si–P": 2.27}}, "ground_state": {"method": "r²SCAN+rVV10", "program": "dft", "energy_above_hull_meV_per_atom": 13}, "notes_on_the_results": {"notes": ["Two conduction states at Γ cross in this series. One is zinc blende's s-like state, which is the lower of the two in CdSnP2. The cations' order folds the other to Γ from zinc blende's zone boundary, and it's the lower in CdSiP2, whose least gap needn't be at Γ. This cell's edge is the s-like one, by an unfolding of its semilocal levels onto zinc blende, with the shift that HSE06 gives them in the end members. The bowing is taken between the end members' HSE06 gaps to that same state, which are 1.20 eV in CdSnP2 and 2.92 in CdSiP2.", "The structure is the supercell's average, in CdSnP2's symmetry, and the atoms lie up to 0.31 Å from its sites. A learned potential took the relaxation's first steps, and DFT finished it."]}, "run_times": {"this_property": ["r²SCAN+rVV10 single point, 4 runs (8 atoms): from 5 s (75 k-points) to 16 s (200 k-points) on 4 vCPUs, summing to 44 s.", "r²SCAN+rVV10 relaxation (8 atoms, 5×5×5 k-mesh, 5 steps): 8 s on 4 vCPUs (AMD EPYC 9R45).", "r²SCAN+rVV10 single point with band energies, 2 runs (8 atoms, 147 k-points): 9 s (bands at 3 k-points) and 19 s (bands at 70 k-points) on 4 vCPUs (Intel Xeon).", "r²SCAN+rVV10+SOC single point with band energies (8 atoms, 75 k-points, bands at 9 k-points): 15 s on 4 vCPUs (AMD EPYC).", "The learned potential PET-MAD, first guess at the structure, which DFT may not use (8 atoms): 10 s on 4 vCPUs (AMD EPYC).", "r²SCAN+rVV10 single point, 5 runs (8 atoms): from 8 s (75 k-points, spin-polarised) to 14 s (120 k-points) on 4 vCPUs (AMD EPYC), summing to 51 s.", "r²SCAN+rVV10 relaxation, 2 runs (8 atoms): 7 s (32 k-points, 4 steps) and 12 s (75 k-points, 6 steps) on 4 vCPUs (AMD EPYC).", "r²SCAN+rVV10 relaxation (120 atoms, 2×2×2 k-mesh, 4 steps): 2.1 min on 16 vCPUs (AMD EPYC).", "r²SCAN+rVV10 single point with band energies, 4 runs (8 atoms): from 5 s (75 k-points, bands at 3 k-points) to 9 s (75 k-points, bands at 50 k-points) on 4 vCPUs (AMD EPYC), summing to 27 s.", "r²SCAN+rVV10 single point with band energies (120 atoms, 1 k-point, bands at 1 k-point): 24 s on 16 vCPUs (AMD EPYC).", "The learned potential PET-MAD, relaxations of the shaken end members, with the choice of their supercell (120 atoms): 84 s on 4 vCPUs (Intel Xeon).", "HSE06 single point with band energies, 4 runs (8 atoms, bands at 3 k-points): from 13 s (75 k-points) to 19 s (15 k-points) on 16 vCPUs (AMD EPYC), summing to 67 s.", "icet and the learned potential PET-MAD, search for a special quasirandom structure, and its relaxation to start DFT from (120 atoms): 1.8 min on 4 vCPUs (AMD EPYC).", "r²SCAN+rVV10+SOC single point with band energies, 2 runs (8 atoms, 15 k-points, bands at 3 k-points): 12 to 15 s each on 4 vCPUs (AMD EPYC).", "HSE06 single point with unfolded bands (120 atoms, 1 k-point, bands at 1 k-point): 17 min on 32 vCPUs (AMD EPYC).", "HSE06 single point with unfolded bands, 2 runs (8 atoms, 15 k-points, bands at 2 k-points): 91 s to 3.2 min each on 16 vCPUs (Intel Xeon).", "r²SCAN+rVV10 single point with unfolded bands, 3 runs (bands at 2 k-points): from 12 s (8 atoms, 15 k-points) to 3.6 min (120 atoms, 1 k-point) on 16 vCPUs (Intel Xeon), summing to 4.0 min.", "Together these used 13 vCPU-hours.", "Of these, the runs added for a random alloy's supercell (methods run: r²SCAN+rVV10, a learned potential, HSE06, r²SCAN+rVV10+SOC) used 13 vCPU-hours.", "A calculation may also rest on runs that weren't added for it.", "Its runs, timed or not, include those on its pure end members."]}}